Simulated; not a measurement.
{"formula": "CaPtH2F8", "space_group": "C2/m", "property": "relaxed structure and formation energy", "method": {"name": "r²SCAN+rVV10", "program": "our DFT code", "known_error": "On molecular and organic crystals with hydrogen in our tests, none with a Hubbard U, it put 14 formation energies 0.1 eV per atom below their measured enthalpies, and made volumes 5% too small, on average. Its competing phases and elements may have used any of our builds. Put on one zero, their energies agreed within 0.13 meV per atom in nine of ten, but about one magnetic run in fifty ended in another state."}, "notes": ["A learned potential took the relaxation's first steps, and DFT finished it. No distortion of lower symmetry was looked for, except any that an order of spins or orbitals brings, so the crystal may be unstable against one.", "The values with spin–orbit coupling rest on a further run, with no atom moved. All the others leave it out. In our tests on six compounds, our DFT code and VASP differed by 0.01 eV per atom on average in the coupling's effect on the formation energy.", "The hull is built from a list of measured and predicted phases of these elements, in the same method. Most of those were relaxed by a learned potential and then loosely by DFT, which in a few left the potential's cell as it was.", "In our tests the cohesive energies of 22 transition metals missed by 0.4 eV per atom on average, and a compound carries its elements' errors in proportion.", "A label such as F1 counts that element's sites, in the structure's order.", "Through its 6 F, Ca shares edges with 2 Pt. Through its 6 F, Pt shares edges with 2 Ca.", "The formation energy is relative to fcc Ca, fcc Pt, H₂ molecules and F₂ molecules.", "Our list of phases has no other structure of this formula, so none was compared.", "In our tests on compounds of Rh, Ir, Pd, Pt or Au with oxygen or a halogen, the gap in r²SCAN+rVV10 was typically 30 to 50% narrower than HSE06's, which may itself be too wide.", "With spin–orbit coupling a gap in r²SCAN+rVV10 is usually too narrow, so it needn't be nearer the real one than the gap without."], "values": {"formation_energy_eV_per_atom": -2.24, "energy_above_hull_meV_per_atom": 56, "cohesive_energy_eV_per_atom": 3.91, "band_gap_eV": 3.1, "gap_is_direct": false, "least_direct_gap_eV": 3.23, "density_g_per_cm3": 4.31, "volume_Å3_per_atom": 12.49, "magnetic_order": "none", "formation_energy_with_spin_orbit_eV_per_atom": -2.251, "band_gap_with_spin_orbit_eV": 2.99, "least_direct_gap_with_spin_orbit_eV": 3.01, "dimensions_of_bonding": 1, "is_polar": false, "nearest_neighbours_Å": {"H–F": 1.0, "Pt–F": 1.94, "Ca–F": 2.27}, "neighbours": {"Ca": "6 F (4 at 2.27 and 2 at 2.35 Å)", "Pt": "6 F (2 at 1.94 and 4 at 1.95 Å) [PtF₆ octahedron, angles 82 to 98°]", "H": "1 F at 1.00 Å, facing 1 F at 1.42 Å (F–H···F 167°)", "F1": "1 H at 1.42 Å (bonded to another atom) and 1 Pt at 1.94 Å", "F2": "1 H at 1.00 Å and 1 Ca at 2.35 Å", "F3": "1 Pt at 1.95 Å and 1 Ca at 2.27 Å"}, "shortest_distances_of_other_pairs_Å": {"Ca–Pt": 3.35}, "lowest_mixture_of_other_formulas": [{"formula": "CaPtF6", "space_group": "R-3", "share_of_atoms": 0.667, "formation_energy_eV_per_atom": -2.604, "structure_is_from": "the Materials Project"}, {"formula": "HF", "space_group": "Cmc2_1", "share_of_atoms": 0.333, "formation_energy_eV_per_atom": -1.678, "structure_is_from": "our own calculations"}], "energy_above_that_mixture_meV_per_atom": 56}, "structure": {"cell": {"a": 8.139, "b": 5.52, "c": 6.693, "beta": 94.42}, "sites": [["Ca", "2a", 0, 0, 0], ["Pt", "2c", 0, 0, 0.5], ["H", "4i", 0.2765, 0, 0.7686], ["F", "4i", 0.2377, 0, 0.5576], ["F", "4i", 0.2754, 0, 0.9174], ["F", "8j", 0.0103, 0.2312, 0.2817]], "relaxed_in": "r²SCAN+rVV10", "before_relaxation": {"source": "a calculated one from the Alexandria database", "space_group": "C2/m", "cell": {"a": 8.212, "b": 6.127, "c": 6.772, "beta": 93.7}, "sites": [["Ca", "2a", 0, 0, 0], ["Pt", "2c", 0, 0, 0.5], ["H", "4i", 0.2731, 0, 0.7665], ["F", "4i", 0.2382, 0, 0.5611], ["F", "4i", 0.2717, 0, 0.9166], ["F", "8j", 0.0193, 0.2119, 0.282]]}}, "notes_on_the_results": {"notes": ["The strongest bonds, judged by their lengths, form chains, and the shortest contact between those is H–F at 2.33 Å. Between atoms other than H it is F–F at 2.69 Å.", "No moments survive from a start with parallel spins.", "The band gap is indirect, from the zone-boundary point k = (1, 0, −0.5) to the zone-boundary point k = (0.5, 0.5, −0.5). The least direct gap lies at the zone-boundary point k = (1, 0, 0). Here k is in the reciprocal axes of the conventional cell."]}, "run_times": {"relaxation_and_ground_state": ["The learned potential PET-MAD, first guess at the structure, which DFT may not use (12 atoms): 16 s on 4 vCPUs (AMD EPYC).", "Our DFT code, r²SCAN+rVV10 single point, 2 runs (12 atoms): 9 s (48 k-points) and 16 s (60 k-points, spin-polarised) on 4 vCPUs (Intel Xeon).", "Our DFT code, r²SCAN+rVV10 relaxation, 3 runs (12 atoms): from 7 s (60 k-points, 2 steps) to 12 s (60 k-points, 10 steps) on 16 vCPUs (Intel Xeon), summing to 27 s.", "Our DFT code, r²SCAN+rVV10 single point with band energies (12 atoms, 60 k-points, bands at 127 k-points): 10 s on 16 vCPUs (Intel Xeon).", "Our DFT code, r²SCAN+rVV10 single point with band energies (12 atoms, 60 k-points, bands at 52 k-points): 19 s on 4 vCPUs (Intel Xeon).", "Our DFT code, r²SCAN+rVV10+SOC single point with band energies, 2 runs (12 atoms, 48 k-points): 7 s (bands at 11 k-points) and 11 s (with a search for the band edges over many further k-points) on 16 vCPUs (Intel Xeon).", "Together these used 19 vCPU-minutes."]}}